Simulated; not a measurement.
{"material": "4 layers of H-MoTe₂, stacked as AbA CaC AcA CbC", "series": ["4 layers of H-MoTe₂: the stacking changes"], "method": "Plane-wave PAW DFT in VASP, with static nuclei and a dipole correction, for a free-standing stack. It's relaxed in r²SCAN+rVV10 at 380 eV and 12×12 k-points, and again in each of rev-vdW-DF2, optB86b-vdW and LDA, on that method's own lattice. The lattice is the lone layer's. HSE06-D3(BJ) gives single points on the r²SCAN+rVV10 structures, at 350 eV and 6×6 k-points. Levels are generalised Kohn–Sham ones, on the mesh and the lines of symmetry, or for HSE06 on its mesh and at the main method's edges and valleys. Spin–orbit coupling is left out unless it's named, and starts with spin were tried in r²SCAN+rVV10. Each layer's type of structure is assumed, and it may never have been made in that form. The stacking is chosen, and keeps its threefold symmetry. It needn't be the lowest. The FFT grids are set by hand, so that compared runs share them, and VASP warns wherever one is under its accurate size.", "definitions": "A stacking's letters are its planes' sites from the bottom, with capitals for the anions and a space between layers. Two layers are parallel if the sites run the same way from the first plane of each to its second. The binding energy is against the layers alone on the same lattice, per area of one interface, and a spacing is between the facing planes of atoms. The potential's step is the electrostatic potential in the vacuum above less that below, and so is positive where the dipole points up. An electron's vacuum level is that much higher below than above. The polarisation is the dipole per area, which is ε₀ times the step. The moved electrons are those that cross the middle of a gap as the layers are put together.", "known_errors": ["Against measurements, r²SCAN+rVV10's mean absolute error, as a share of their mean, is 16% for the steps of BN's and four dichalcogenides' parallel stacks of 2 to 6 layers (chiefly Wang et al., arXiv:2108.07659, and Cao et al., arXiv:2407.20303; 14 values, mostly too low; 18% in changes between like cases, with 13 of 16 the right way; mark met); 0.3% for hexagonal layers' lattice constants, against their bulk crystals' (11 values, mostly too high; 2.2% in changes between like cases, with 53 of 53 the right way; mark met); 1.6% for the distances between layers' middles, against their bulk crystals' (13 values, mostly too high; 3.4% in changes between like cases, with 67 of 67 the right way; mark met). The marks are our own, and were set beforehand.", "r²SCAN+rVV10's steps are 10% off measured ones in bilayers and 20% in thicker stacks, for BN and dichalcogenides. It puts MoS₂'s above those of WS₂, MoSe₂ and WSe₂, where the one study of all four puts it lowest.", "The LDA has no long-range dispersion. Its binding energies in an early sample of bilayers differ from r²SCAN+rVV10's by 34% (144 cases, mostly below, and 50% at worst).", "Band edges and gaps weren't checked against measurements. These methods' gaps, HSE06's included, are usually under a free layer's quasiparticle gap."], "layers": [{"layer": "H-MoTe₂", "structure": "trigonal prismatic (H)", "r²SCAN+rVV10": {"own_lattice_constant_A": 3.536, "strain_percent": 0.0, "size_of_its_own_step_V": 0.0}}], "each_layer_against_the_one_below": ["parallel", "antiparallel", "parallel"], "lattice_constant_A": {"r²SCAN+rVV10": 3.536, "LDA": 3.465}, "spacings_from_the_bottom_A": {"r²SCAN+rVV10": [3.569, 3.524, 3.569], "LDA": [3.338, 3.292, 3.338]}, "potential's_step_mV": {"r²SCAN+rVV10": 0.0, "LDA": 0.0, "HSE06-D3(BJ)": 0.1}, "methods_agree_on_its_sign": "too small to tell", "polarisation_pC_per_m": {"r²SCAN+rVV10": 0.0, "LDA": 0.0, "HSE06-D3(BJ)": 0.001}, "rise_of_the_mean_potential_at_the_atoms_from_each_layer_to_the_next_mV": {"r²SCAN+rVV10": [56.1, 0.0, -56.1], "LDA": [77.3, 0.0, -77.3], "HSE06": [58.3, 0.0, -58.3]}, "electrons_moved_up_across_each_gap_1e12_per_cm2": {"r²SCAN+rVV10": [-1.66, 0.0, 1.66]}, "gap_eV": {"r²SCAN+rVV10": 1.007, "LDA": 0.772, "HSE06": 1.339}, "valence_and_conduction_edges_against_the_vacuum_above_eV": {"r²SCAN+rVV10": [-5.033, -4.027], "LDA": [-5.046, -4.273], "HSE06": [-5.186, -3.847]}, "their_places": {"r²SCAN+rVV10": ["Γ, with 10%, 40%, 40% and 10% on the layers from the bottom", "0.60 of the way from Γ to K, with 10%, 40%, 40% and 10% on the layers from the bottom"], "HSE06": ["Γ, with 10%, 40%, 40% and 10% on the layers from the bottom", "0.60 of the way from Γ to K, with 10%, 40%, 40% and 10% on the layers from the bottom"]}, "r²SCAN+rVV10_structure": {"cell_A": [[3.0624, -1.7681, 0.0], [3.0624, 1.7681, 0.0], [0.0, 0.0, 38.0]], "fractional_positions": {"Te": "0.0000 0.0000 0.1704; 0.0000 0.0000 0.2650; 0.6667 0.6667 0.3589; 0.6667 0.6667 0.4536; 0.0000 0.0000 0.5464; 0.0000 0.0000 0.6411; 0.6667 0.6667 0.7350; 0.6667 0.6667 0.8296", "Mo": "0.3333 0.3333 0.2177; 0.0000 0.0000 0.4063; 0.6667 0.6667 0.5937; 0.3333 0.3333 0.7823"}}, "run_times": ["r²SCAN+rVV10 relaxation in VASP, 3 runs (3 atoms): 44 to 109 s each on 8 vCPUs (AMD EPYC, Intel Xeon).", "r²SCAN+rVV10 relaxation in VASP (12 atoms): 640 s on 16 vCPUs (AMD EPYC).", "r²SCAN+rVV10 single point and bands in VASP (12 atoms): 195 s on 32 vCPUs (AMD EPYC).", "rev-vdW-DF2 relaxation in VASP, 3 runs (3 to 12 atoms): 63 to 524 s each on 8 vCPUs (AMD EPYC).", "rev-vdW-DF2 single point and bands in VASP (12 atoms): 172 s on 16 vCPUs (AMD EPYC).", "rev-vdW-DF2 single point and bands with spin–orbit coupling in VASP (12 atoms): 555 s on 32 vCPUs (AMD EPYC).", "optB86b-vdW relaxation in VASP, 3 runs (3 to 12 atoms): 58 to 515 s each on 8 vCPUs (AMD EPYC).", "optB86b-vdW single point and bands in VASP (12 atoms): 175 s on 16 vCPUs (AMD EPYC).", "LDA relaxation in VASP, 3 runs (3 to 12 atoms): 35 to 536 s each on 8 vCPUs (AMD EPYC).", "LDA single point and bands in VASP (12 atoms): 207 s on 16 vCPUs (AMD EPYC).", "r²SCAN+rVV10 single points with spin in VASP (12 atoms): 924 s on 16 vCPUs (AMD EPYC).", "r²SCAN+rVV10 single points of the layers, together and alone, in VASP (12 atoms): 266 s on 16 vCPUs (AMD EPYC).", "HSE06-D3(BJ) single point in VASP (12 atoms): 920 s on 32 vCPUs (Intel Xeon)."]}